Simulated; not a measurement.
{"material": "amorphous Hf₀.₇Sr₀.₃O₁.₇ on SiGe", "family": "amorphous insulators on silicon, germanium and other cubic channels", "design": {"channel": "SiGe", "host": "Hf", "guest": "Sr", "share": 0.3, "nitrogen": 0}, "what": "one periodic stack of amorphous Hf₀.₇Sr₀.₃O₁.₇ and SiGe(001), with two interfaces", "formula": "Hf30Sr13Ge44O89Si44", "method": "A stack is periodic, with two abrupt interfaces on SiGe(001), and has no native oxide, interlayer, hydrogen or fixed charge. The insulator has just enough extra anions to take the electrons of the faces' cut bonds. The channel is an unstrained, ordered cell of eight atoms, and not a random alloy. The insulator was melted and quenched between the faces by the learned potential PET-MAD, with every mass set to 25 u, under restraints that keep the channel whole, its back bonds free of anions, the anions apart and the film unpolarised. Then r²SCAN relaxed it for up to about eight steps at one k-point, with the channel's inner planes held, and lined up the two sides by the potentials at their atoms. The insulator's edges are medians over 6 cells of the glass alone, which PET-MAD quenched and r²SCAN relaxed. They are from PBE0 with 1/ε∞ of exact exchange, in one snapshot of PET-MAD's zero-point and 300 K vibrations. The channel's edges are HSE06's at r²SCAN's lattice, with the valence edge raised as spin–orbit coupling raises r²SCAN's. The code is our DFT code, but for the channel's lattice and spin–orbit shift and the glass's ε∞, which are VASP's.", "check_against_measurements": {"summary": "This method failed its check, against internal photoemission from one group on 12 channels and photoemission from seven groups on silicon. Between channels, a change in the insulator's conduction edge over the channel's valence edge was 0.68 eV off (root mean square), where 0.5 was allowed and predicting no change gives 0.70. A change of insulator was 0.69 eV off for electrons, against 0.64, and 0.87 for holes, against 0.92. Without silica, both were about twice as far off as predicting no change. Against internal photoemission, the conduction edges of insulators other than silica lay 0.5 eV too low on silicon, on average, and 0.5 eV too high on germanium. Barriers for holes were 0.7 eV too high on average, and Al₂O₃'s and HfO₂'s on silicon 0.9 to 2.3 eV too high. Nine of the alloy channels weren't compared, SiGe among them. The channel's gap, which the barrier for electrons subtracts, is unchecked, as are the density, the permittivity and the bonds.", "properties": {}}, "caveats": ["The potential feels no long-range field, and it sets where the ions near the interface end up, and so the interface's dipole. Melting eight pairs again in r²SCAN moved their mean barriers by up to 0.7 eV, and the standard errors leave that out.", "A stack has a gap if r²SCAN gives it over 0.3 eV at its one k-point. The others are averaged in, and the mean is unsound if they are the majority.", "By our own rule, a cell is partly crystallised if its cations' strongest Bragg peak is over half a perfect crystal's. Glassy ones have 0.15 to 0.4 of it, and some lie between.", "The hybrid's gaps of these glasses can miss those of real films by about 2 eV either way. Silica's is 9.9 eV against a measured 8.9 (Afanas'ev and Stesmans, 2000)."], "this_stack": {"electron_barrier_ev": 2.177, "hole_barrier_ev": 3.012, "r2scan_gap_at_one_k_point_ev": 0.685}, "mean_of_all_stacks": {"electron_barrier_ev": 2.19, "hole_barrier_ev": 2.999, "percent_with_a_gap": 90.0}, "partly_crystallised": false, "strongest_bragg_peak_of_the_cations": 0.326, "mean_atom_of_the_channel_faces": {"bonds_to_insulator_anions": 1.938, "bonds_to_insulator_cations": 0.0, "bonds_along_the_face": 0.0, "share_with_under_four_bonds": 0.062}, "largest_force_left_ev_angstrom": 0.036, "quench_ps": 13.8, "structure_from_learned_potential": {"lattice_angstrom": [[11.106, 0.0, 0.0], [0.0, 11.106, 0.0], [0.0, 0.0, 31.757]], "sites_fractional": [["Si", 0.0386, 0.0276, 0.4427], ["Ge", 0.2379, 0.2501, 0.4332], ["Si", 0.9924, 0.4842, 0.4412], ["Ge", 0.2501, 0.7462, 0.4339], ["Si", 0.5254, 0.0247, 0.4404], ["Ge", 0.7698, 0.2739, 0.4403], ["Si", 0.5413, 0.5131, 0.4418], ["Ge", 0.7301, 0.7459, 0.4314], ["Si", 0.1145, 0.3804, 0.3916], ["Ge", 0.387, 0.1298, 0.3957], ["Si", 0.1258, 0.8843, 0.3951], ["Ge", 0.3868, 0.6127, 0.3974], ["Si", 0.6327, 0.3798, 0.3935], ["Ge", 0.8876, 0.1251, 0.3977], ["Si", 0.6082, 0.8806, 0.3912], ["Ge", 0.8891, 0.6287, 0.3963], ["Si", 0.0011, 0.2483, 0.3497], ["Ge", 0.2543, 0.0059, 0.351], ["Si", 0.0065, 0.7542, 0.3509], ["Ge", 0.2474, 0.5014, 0.3507], ["Si", 0.5073, 0.2538, 0.3509], ["Ge", 0.7492, 0.0035, 0.352], ["Si", 0.4982, 0.7462, 0.3496], ["Ge", 0.7556, 0.5078, 0.3504], ["Si", 0.1223, 0.125, 0.306], ["Ge", 0.3778, 0.375, 0.306], ["Si", 0.1223, 0.625, 0.306], ["Ge", 0.3778, 0.875, 0.306], ["Si", 0.6223, 0.125, 0.306], ["Ge", 0.8778, 0.375, 0.306], ["Si", 0.6223, 0.625, 0.306], ["Ge", 0.8778, 0.875, 0.306], ["Si", 0.0027, 0.0, 0.2623], ["Ge", 0.2472, 0.25, 0.2623], ["Si", 0.0027, 0.5, 0.2623], ["Ge", 0.2472, 0.75, 0.2623], ["Si", 0.5027, 0.0, 0.2623], ["Ge", 0.7472, 0.25, 0.2623], ["Si", 0.5027, 0.5, 0.2623], ["Ge", 0.7472, 0.75, 0.2623], ["Si", 0.1223, 0.375, 0.2186], ["Ge", 0.3778, 0.125, 0.2186], ["Si", 0.1223, 0.875, 0.2186], ["Ge", 0.3778, 0.625, 0.2186], ["Si", 0.6223, 0.375, 0.2186], ["Ge", 0.8778, 0.125, 0.2186], ["Si", 0.6223, 0.875, 0.2186], ["Ge", 0.8778, 0.625, 0.2186], ["Si", 0.0027, 0.25, 0.1749], ["Ge", 0.2472, 0.0, 0.1749], ["Si", 0.0027, 0.75, 0.1749], ["Ge", 0.2472, 0.5, 0.1749], ["Si", 0.5027, 0.25, 0.1749], ["Ge", 0.7472, 0.0, 0.1749], ["Si", 0.5027, 0.75, 0.1749], ["Ge", 0.7472, 0.5, 0.1749], ["Si", 0.1223, 0.125, 0.1311], ["Ge", 0.3778, 0.375, 0.1311], ["Si", 0.1223, 0.625, 0.1311], ["Ge", 0.3778, 0.875, 0.1311], ["Si", 0.6223, 0.125, 0.1311], ["Ge", 0.8778, 0.375, 0.1311], ["Si", 0.6223, 0.625, 0.1311], ["Ge", 0.8778, 0.875, 0.1311], ["Si", 0.0095, 0.995, 0.0872], ["Ge", 0.2519, 0.2452, 0.0873], ["Si", 0.0055, 0.4991, 0.0876], ["Ge", 0.2507, 0.7489, 0.0845], ["Si", 0.5064, 0.9969, 0.0855], ["Ge", 0.7496, 0.247, 0.0856], ["Si", 0.5093, 0.4988, 0.0872], ["Ge", 0.7509, 0.7461, 0.0875], ["Si", 0.1234, 0.372, 0.0453], ["Ge", 0.3885, 0.1274, 0.0418], ["Si", 0.1296, 0.8778, 0.0392], ["Ge", 0.3928, 0.627, 0.0424], ["Si", 0.6332, 0.3808, 0.0413], ["Ge", 0.8853, 0.1183, 0.0446], ["Si", 0.6288, 0.8681, 0.0423], ["Ge", 0.8911, 0.6297, 0.0439], ["Si", 0.0109, 0.2386, 0.0022], ["Ge", 0.2358, 0.0322, 0.9957], ["Si", 0.9971, 0.7611, 0.9971], ["Ge", 0.2782, 0.4741, 0.004], ["Si", 0.4972, 0.2724, 0.9994], ["Ge", 0.7838, 0.9683, 0.0008], ["Si", 0.5343, 0.7283, 0.9966], ["Ge", 0.7548, 0.5245, 0.9955], ["O", 0.8902, 0.3713, 0.8403], ["Sr", 0.6053, 0.7356, 0.5277], ["Hf", 0.0252, 0.0698, 0.6682], ["O", 0.4821, 0.9822, 0.487], ["Hf", 0.3279, 0.7707, 0.6217], ["Hf", 0.5862, 0.2233, 0.8949], ["O", 0.7535, 0.8098, 0.4805], ["O", 0.7345, 0.543, 0.5452], ["O", 0.6271, 0.1506, 0.7176], ["Hf", 0.8792, 0.3571, 0.9072], ["Sr", 0.2338, 0.2569, 0.9249], ["O", 0.4045, 0.1673, 0.7754], ["O", 0.9423, 0.6597, 0.7153], ["O", 0.0308, 0.6923, 0.5544], ["O", 0.4183, 0.2646, 0.8887], ["O", 0.1626, 0.755, 0.6448], ["O", 0.8848, 0.128, 0.7041], ["O", 0.6177, 0.6358, 0.4515], ["O", 0.2346, 0.5077, 0.9518], ["Hf", 0.9052, 0.664, 0.9034], ["Hf", 0.4446, 0.0144, 0.5516], ["O", 0.6201, 0.9571, 0.5594], ["Hf", 0.6482, 0.391, 0.5324], ["Hf", 0.2971, 0.1414, 0.6432], ["O", 0.1217, 0.1537, 0.9847], ["O", 0.5234, 0.3639, 0.5768], ["O", 0.398, 0.097, 0.6949], ["O", 0.0583, 0.5315, 0.7887], ["Sr", 0.132, 0.3894, 0.7286], ["O", 0.7319, 0.2804, 0.577], ["Sr", 0.3626, 0.7133, 0.8096], ["O", 0.6774, 0.0897, 0.6354], ["O", 0.5752, 0.5087, 0.8178], ["O", 0.9516, 0.7923, 0.7965], ["Hf", 0.7189, 0.7702, 0.8335], ["O", 0.162, 0.1758, 0.6908], ["Hf", 0.0806, 0.3817, 0.6152], ["O", 0.2852, 0.0259, 0.9439], ["O", 0.8826, 0.3956, 0.4527], ["O", 0.2301, 0.481, 0.8601], ["Hf", 0.5988, 0.2565, 0.6238], ["O", 0.1399, 0.1303, 0.4521], ["O", 0.7797, 0.7782, 0.5721], ["Sr", 0.3654, 0.4677, 0.6199], ["Hf", 0.4595, 0.2672, 0.7256], ["O", 0.6948, 0.3856, 0.8888], ["O", 0.4503, 0.6535, 0.6445], ["Hf", 0.6193, 0.5536, 0.7569], ["O", 0.6102, 0.3663, 0.7468], ["O", 0.5295, 0.4516, 0.4878], ["O", 0.8303, 0.6223, 0.8472], ["O", 0.2375, 0.7293, 0.488], ["O", 0.273, 0.3199, 0.482], ["O", 0.0592, 0.7356, 0.8756], ["O", 0.0428, 0.2673, 0.8823], ["Sr", 0.3928, 0.3496, 0.8196], ["Hf", 0.7524, 0.9316, 0.6058], ["O", 0.8188, 0.5268, 0.9422], ["O", 0.8103, 0.1846, 0.8818], ["Hf", 0.5573, 0.0092, 0.6803], ["O", 0.9848, 0.2191, 0.6264], ["O", 0.4812, 0.7764, 0.9536], ["O", 0.0365, 0.2265, 0.5381], ["Hf", 0.7144, 0.3764, 0.8213], ["O", 0.1603, 0.4649, 0.6576], ["Hf", 0.7785, 0.2633, 0.7235], ["O", 0.5732, 0.2283, 0.9596], ["O", 0.8104, 0.2166, 0.7855], ["O", 0.6603, 0.8545, 0.6524], ["Hf", 0.8741, 0.6296, 0.5756], ["Sr", 0.5315, 0.5975, 0.9028], ["O", 0.9904, 0.9742, 0.4858], ["O", 0.8888, 0.8521, 0.9832], ["O", 0.4264, 0.8741, 0.664], ["Hf", 0.9553, 0.1726, 0.8321], ["O", 0.7499, 0.0214, 0.951], ["Hf", 0.5498, 0.7426, 0.6885], ["O", 0.7274, 0.7054, 0.7741], ["Hf", 0.9075, 0.6247, 0.776], ["Hf", 0.0724, 0.4188, 0.8375], ["O", 0.8688, 0.0386, 0.5669], ["Hf", 0.8245, 0.5056, 0.669], ["Sr", 0.5852, 0.0614, 0.7944], ["O", 0.7939, 0.8092, 0.8947], ["O", 0.0199, 0.0367, 0.7951], ["Sr", 0.8534, 0.9488, 0.7517], ["O", 0.4531, 0.3004, 0.6604], ["O", 0.0696, 0.537, 0.4796], ["O", 0.0462, 0.9235, 0.7074], ["O", 0.2941, 0.6425, 0.5746], ["O", 0.7908, 0.4814, 0.772], ["O", 0.5977, 0.0451, 0.882], ["O", 0.7127, 0.3546, 0.6621], ["Hf", 0.2092, 0.2599, 0.5363], ["O", 0.6777, 0.5965, 0.6937], ["O", 0.2372, 0.2733, 0.6024], ["Sr", 0.7682, 0.0137, 0.4978], ["O", 0.0977, 0.2719, 0.8016], ["O", 0.1549, 0.4412, 0.5591], ["O", 0.5909, 0.9036, 0.7283], ["O", 0.3266, 0.6953, 0.887], ["O", 0.3477, 0.3924, 0.7437], ["O", 0.9361, 0.3012, 0.9644], ["Sr", 0.4177, 0.9083, 0.9011], ["Hf", 0.8926, 0.2075, 0.5739], ["O", 0.9098, 0.3918, 0.7048], ["O", 0.3621, 0.8737, 0.5708], ["O", 0.4535, 0.1131, 0.6064], ["O", 0.735, 0.2646, 0.4959], ["O", 0.0084, 0.5039, 0.8947], ["O", 0.0415, 0.6908, 0.9548], ["O", 0.2275, 0.8884, 0.8169], ["O", 0.9639, 0.0096, 0.8716], ["O", 0.627, 0.6203, 0.9804], ["O", 0.3805, 0.3552, 0.9848], ["O", 0.6436, 0.1064, 0.442], ["O", 0.5932, 0.2509, 0.8299], ["Hf", 0.7812, 0.0012, 0.8904], ["O", 0.1719, 0.0248, 0.626], ["Sr", 0.2192, 0.0585, 0.7591], ["Hf", 0.183, 0.6108, 0.9042], ["Hf", 0.0057, 0.7787, 0.67], ["O", 0.2828, 0.0992, 0.5379], ["O", 0.8843, 0.6641, 0.6375], ["O", 0.9128, 0.4586, 0.6079], ["Sr", 0.1014, 0.951, 0.5537], ["Hf", 0.1685, 0.6071, 0.5307], ["O", 0.4843, 0.6678, 0.7425], ["Hf", 0.0567, 0.8871, 0.8343], ["O", 0.926, 0.9195, 0.6374], ["O", 0.7528, 0.9444, 0.8245], ["O", 0.5499, 0.7646, 0.8494]]}, "structure_after_r2scan": {"lattice_angstrom": [[11.106, 0.0, 0.0], [0.0, 11.106, 0.0], [0.0, 0.0, 31.757]], "sites_fractional": [["Si", 0.0313, 0.0255, 0.44], ["Ge", 0.2303, 0.2476, 0.4315], ["Si", 0.9915, 0.4871, 0.4355], ["Ge", 0.2407, 0.7456, 0.4357], ["Si", 0.5072, 0.0151, 0.441], ["Ge", 0.7754, 0.283, 0.443], ["Si", 0.5294, 0.5079, 0.4379], ["Ge", 0.7239, 0.7361, 0.4319], ["Si", 0.1122, 0.3761, 0.3893], ["Ge", 0.3809, 0.1286, 0.3955], ["Si", 0.1214, 0.8829, 0.3939], ["Ge", 0.3773, 0.6127, 0.3969], ["Si", 0.6311, 0.3745, 0.394], ["Ge", 0.8792, 0.1264, 0.3984], ["Si", 0.6063, 0.8771, 0.3929], ["Ge", 0.8815, 0.6285, 0.3944], ["Si", 0.9964, 0.2451, 0.3489], ["Ge", 0.2524, 0.0036, 0.3501], ["Si", 0.0032, 0.7522, 0.3501], ["Ge", 0.2444, 0.4991, 0.3493], ["Si", 0.5053, 0.2506, 0.3507], ["Ge", 0.7449, 0.0012, 0.3522], ["Si", 0.4961, 0.7454, 0.3499], ["Ge", 0.7514, 0.503, 0.3497], ["Si", 0.1223, 0.125, 0.306], ["Ge", 0.3778, 0.375, 0.306], ["Si", 0.1223, 0.625, 0.306], ["Ge", 0.3778, 0.875, 0.306], ["Si", 0.6223, 0.125, 0.306], ["Ge", 0.8778, 0.375, 0.306], ["Si", 0.6223, 0.625, 0.306], ["Ge", 0.8778, 0.875, 0.306], ["Si", 0.0027, 0.0, 0.2623], ["Ge", 0.2472, 0.25, 0.2623], ["Si", 0.0027, 0.5, 0.2623], ["Ge", 0.2472, 0.75, 0.2623], ["Si", 0.5027, 0.0, 0.2623], ["Ge", 0.7472, 0.25, 0.2623], ["Si", 0.5027, 0.5, 0.2623], ["Ge", 0.7472, 0.75, 0.2623], ["Si", 0.1223, 0.375, 0.2186], ["Ge", 0.3778, 0.125, 0.2186], ["Si", 0.1223, 0.875, 0.2186], ["Ge", 0.3778, 0.625, 0.2186], ["Si", 0.6223, 0.375, 0.2186], ["Ge", 0.8778, 0.125, 0.2186], ["Si", 0.6223, 0.875, 0.2186], ["Ge", 0.8778, 0.625, 0.2186], ["Si", 0.0027, 0.25, 0.1749], ["Ge", 0.2472, 0.0, 0.1749], ["Si", 0.0027, 0.75, 0.1749], ["Ge", 0.2472, 0.5, 0.1749], ["Si", 0.5027, 0.25, 0.1749], ["Ge", 0.7472, 0.0, 0.1749], ["Si", 0.5027, 0.75, 0.1749], ["Ge", 0.7472, 0.5, 0.1749], ["Si", 0.1223, 0.125, 0.1311], ["Ge", 0.3778, 0.375, 0.1311], ["Si", 0.1223, 0.625, 0.1311], ["Ge", 0.3778, 0.875, 0.1311], ["Si", 0.6223, 0.125, 0.1311], ["Ge", 0.8778, 0.375, 0.1311], ["Si", 0.6223, 0.625, 0.1311], ["Ge", 0.8778, 0.875, 0.1311], ["Si", 0.0054, 0.9964, 0.087], ["Ge", 0.2488, 0.2477, 0.0876], ["Si", 0.0028, 0.5006, 0.0883], ["Ge", 0.2478, 0.7498, 0.0848], ["Si", 0.503, 0.9992, 0.0864], ["Ge", 0.7458, 0.249, 0.0861], ["Si", 0.5045, 0.5011, 0.0869], ["Ge", 0.7485, 0.7481, 0.0883], ["Si", 0.1177, 0.3727, 0.0455], ["Ge", 0.3818, 0.1264, 0.0425], ["Si", 0.1229, 0.8746, 0.039], ["Ge", 0.3829, 0.6256, 0.0413], ["Si", 0.6241, 0.3784, 0.0414], ["Ge", 0.8762, 0.1178, 0.0446], ["Si", 0.6232, 0.8695, 0.0437], ["Ge", 0.8843, 0.6281, 0.0451], ["Si", 0.0064, 0.2362, 0.0041], ["Ge", 0.2293, 0.0296, 0.9972], ["Si", 0.9853, 0.7591, 0.9977], ["Ge", 0.2657, 0.4732, 0.002], ["Si", 0.4844, 0.2716, 0.0], ["Ge", 0.7735, 0.9669, 0.0012], ["Si", 0.5266, 0.7317, 0.9985], ["Ge", 0.743, 0.5249, 0.999], ["O", 0.8593, 0.3624, 0.8394], ["Sr", 0.5741, 0.7351, 0.5241], ["Hf", 0.9881, 0.0763, 0.6615], ["O", 0.4433, 0.956, 0.4826], ["Hf", 0.2975, 0.7668, 0.6206], ["Hf", 0.5674, 0.2258, 0.8957], ["O", 0.748, 0.7877, 0.4829], ["O", 0.6951, 0.5417, 0.5452], ["O", 0.594, 0.1452, 0.7176], ["Hf", 0.867, 0.3446, 0.9086], ["Sr", 0.2133, 0.2506, 0.924], ["O", 0.3808, 0.1615, 0.7752], ["O", 0.9157, 0.6913, 0.7146], ["O", 0.9993, 0.6887, 0.5501], ["O", 0.3981, 0.2606, 0.8876], ["O", 0.131, 0.7566, 0.6418], ["O", 0.8496, 0.1371, 0.6974], ["O", 0.6078, 0.628, 0.4495], ["O", 0.2163, 0.5015, 0.9495], ["Hf", 0.8803, 0.6552, 0.9062], ["Hf", 0.4097, 0.0069, 0.5467], ["O", 0.5853, 0.9528, 0.5553], ["Hf", 0.6165, 0.3891, 0.5316], ["Hf", 0.2632, 0.1416, 0.6396], ["O", 0.1167, 0.1508, 0.9873], ["O", 0.4862, 0.3681, 0.574], ["O", 0.3614, 0.0904, 0.6923], ["O", 0.0137, 0.5226, 0.7847], ["Sr", 0.0924, 0.3806, 0.7242], ["O", 0.6864, 0.2668, 0.5746], ["Sr", 0.3477, 0.7106, 0.8094], ["O", 0.6324, 0.0827, 0.6339], ["O", 0.5284, 0.5192, 0.8162], ["O", 0.9044, 0.7722, 0.8018], ["Hf", 0.697, 0.7676, 0.8332], ["O", 0.1263, 0.179, 0.6852], ["Hf", 0.0428, 0.3768, 0.6075], ["O", 0.2739, 0.0268, 0.9448], ["O", 0.8864, 0.4004, 0.4535], ["O", 0.1993, 0.4825, 0.8552], ["Hf", 0.5542, 0.2476, 0.6192], ["O", 0.1291, 0.1306, 0.4508], ["O", 0.7427, 0.7759, 0.5717], ["Sr", 0.3264, 0.4643, 0.618], ["Hf", 0.4215, 0.2599, 0.723], ["O", 0.6764, 0.3852, 0.8985], ["O", 0.4185, 0.647, 0.6431], ["Hf", 0.5833, 0.5445, 0.7543], ["O", 0.5679, 0.3664, 0.7393], ["O", 0.5106, 0.4419, 0.483], ["O", 0.7541, 0.599, 0.8596], ["O", 0.2282, 0.7363, 0.4897], ["O", 0.2607, 0.3177, 0.4805], ["O", 0.0326, 0.7259, 0.8752], ["O", 0.0228, 0.2649, 0.8794], ["Sr", 0.3687, 0.3472, 0.8183], ["Hf", 0.7138, 0.9344, 0.6026], ["O", 0.8129, 0.5208, 0.9477], ["O", 0.7931, 0.1802, 0.884], ["Hf", 0.5241, 0.0014, 0.6809], ["O", 0.9454, 0.2172, 0.6165], ["O", 0.4733, 0.7808, 0.9553], ["O", 0.0079, 0.2227, 0.5307], ["Hf", 0.6868, 0.4238, 0.8341], ["O", 0.1149, 0.4561, 0.6525], ["Hf", 0.7417, 0.2593, 0.7243], ["O", 0.5546, 0.2202, 0.96], ["O", 0.7902, 0.1839, 0.7802], ["O", 0.628, 0.8514, 0.6502], ["Hf", 0.8408, 0.6306, 0.5723], ["Sr", 0.5135, 0.6099, 0.9056], ["O", 0.9807, 0.9674, 0.4823], ["O", 0.878, 0.8509, 0.9841], ["O", 0.3943, 0.8679, 0.6634], ["Hf", 0.926, 0.1645, 0.828], ["O", 0.7331, 0.0134, 0.9511], ["Hf", 0.5202, 0.7359, 0.6863], ["O", 0.6941, 0.695, 0.7748], ["Hf", 0.8716, 0.6219, 0.7679], ["Hf", 0.0408, 0.4136, 0.834], ["O", 0.8299, 0.0414, 0.562], ["Hf", 0.7769, 0.4902, 0.6605], ["Sr", 0.5726, 0.0787, 0.7968], ["O", 0.7836, 0.8075, 0.893], ["O", 0.9925, 0.0228, 0.7926], ["Sr", 0.8272, 0.9525, 0.7484], ["O", 0.4088, 0.2926, 0.6572], ["O", 0.0747, 0.5487, 0.4708], ["O", 0.0121, 0.9324, 0.7014], ["O", 0.2638, 0.6395, 0.5735], ["O", 0.7512, 0.4755, 0.7752], ["O", 0.5795, 0.0495, 0.8814], ["O", 0.6691, 0.3467, 0.6569], ["Hf", 0.1799, 0.2539, 0.5313], ["O", 0.6496, 0.5923, 0.692], ["O", 0.2024, 0.2706, 0.597], ["Sr", 0.7617, 0.9949, 0.4922], ["O", 0.0617, 0.265, 0.798], ["O", 0.121, 0.4403, 0.5528], ["O", 0.5627, 0.894, 0.7273], ["O", 0.3057, 0.6933, 0.8881], ["O", 0.3046, 0.378, 0.7419], ["O", 0.9365, 0.2942, 0.9643], ["Sr", 0.4045, 0.9111, 0.902], ["Hf", 0.8528, 0.2111, 0.5618], ["O", 0.8603, 0.4045, 0.7041], ["O", 0.3274, 0.8722, 0.5703], ["O", 0.4152, 0.1142, 0.5997], ["O", 0.7442, 0.2716, 0.4996], ["O", 0.9788, 0.4997, 0.8914], ["O", 0.0226, 0.6869, 0.9549], ["O", 0.1921, 0.8745, 0.8136], ["O", 0.9436, 0.0058, 0.8697], ["O", 0.6217, 0.626, 0.9822], ["O", 0.3697, 0.3551, 0.9842], ["O", 0.6153, 0.1039, 0.4524], ["O", 0.5854, 0.2761, 0.832], ["Hf", 0.7618, 0.9979, 0.89], ["O", 0.1379, 0.0263, 0.6216], ["Sr", 0.1896, 0.0481, 0.7553], ["Hf", 0.1613, 0.6059, 0.9016], ["Hf", 0.9709, 0.7855, 0.6642], ["O", 0.25, 0.0914, 0.5328], ["O", 0.8558, 0.6554, 0.6345], ["O", 0.873, 0.4514, 0.6001], ["Sr", 0.0772, 0.9442, 0.5512], ["Hf", 0.1427, 0.6078, 0.5282], ["O", 0.4518, 0.6612, 0.7397], ["Hf", 0.0247, 0.8758, 0.8332], ["O", 0.8894, 0.9239, 0.6318], ["O", 0.7297, 0.9434, 0.8247], ["O", 0.5291, 0.7738, 0.8507]]}, "definitions": "The barrier for holes is the channel's valence edge less the insulator's, and that for electrons is the insulator's conduction edge less the channel's. By our own rule, the glass's valence edge passes over one filled level for every 20 anions, which in oxides usually puts it 0.2 to 0.7 eV under the highest, and with nitrogen can put it further. Its conduction edge passes over up to as many empty levels that are spread over fewer than ten atoms.", "run_times": ["r²SCAN and HSE06 on the channel's crystal in our DFT code (8 atoms): 40 s on 16 vCPUs (AMD EPYC).", "melt, quench and vibrations of the glass with PET-MAD, 6 runs (100 atoms): 2,120 to 2,501 s each on 4 vCPUs (AMD EPYC).", "r²SCAN relaxation of the glass in our DFT code, 6 runs (100 atoms): 233 to 700 s each on 16 vCPUs (AMD EPYC, Intel Xeon).", "levels of the glass in our DFT code, once with HSE06 and twice with dielectric-dependent PBE0, 6 runs (100 atoms): 541 to 2,048 s each on 16 vCPUs (AMD EPYC, Intel Xeon).", "melt and quench of the insulator on the channel with PET-MAD, 10 runs (220 atoms): 508 to 1,295 s each on 16 vCPUs (AMD EPYC, Intel Xeon).", "r²SCAN relaxation of the stack in our DFT code, 10 runs (220 atoms): 274 to 540 s each on 16 vCPUs (AMD EPYC, Intel Xeon)."]}